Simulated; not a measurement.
{"formula": "CaMg3(CO3)4", "space_group": "R32", "property": "point defect", "of": {"defect": "Li on Ca's site"}, "method": {"name": "r²SCAN supercell at one k-point, searched from several starting structures in PBEsol, corrected for its size, and set against HSE06's band edges", "program": "VASP 6.6.1, with our DFT code for the band edges and the permittivity, and pydefect 0.10.1 for the correction", "known_error": "Twenty-four acceptors' levels were 0.26 eV from measured ones on average, and mostly too deep, and localised holes were up to 0.8 eV too deep; formation energies were 0.5 eV off for Schottky and Frenkel pairs, nearly all in halides, and a like calculation of neutral oxygen vacancies was 0.8 eV off."}, "notes": ["Charges from +1 to −1 were calculated, in a supercell of 80 atoms whose images lie 9.5 Å apart. There, at one mean-value k-point, away from Γ, VASP relaxed ten defect structures with PBEsol, and then, with r²SCAN, the best at each charge that the defect held. A relaxation stops, often at its first step in the second functional, once it is predicted to gain under 4 meV more in the first or 8 meV in the second, and that gain is counted. One that runs out of steps may have up to 50 meV left. The size correction (after Kumagai and Oba) uses a static permittivity of 7.8 to 8.5 by axis.", "The remaining notes are on the crystal's structure and ground state.", "The gap in r²SCAN is typically 20 to 30% too narrow, by our tests."], "caution": "Some of these results are doubtful; see the notes after them.", "values": {"host_band_gap_eV": 7.04, "stable_charges": [0, -1], "further_charges_may_be_stable": true, "transition_levels": [{"charges": "0/-1", "above_valence_band_eV": 1.78, "below_conduction_band_eV": 5.26, "kind": "hole localised at the defect"}], "formation_energy_with_fermi_level_at_valence_band_top_eV": {"0": 1.19, "-1": 2.96}, "formation_energy_with_fermi_level_in_mid_gap_eV": -0.55, "growth_for_these_energies": {"favours_the_defect": "most", "chemical_potentials_from_elements_at_0_K_eV": {"Li": -3.47, "Ca": -7.03}, "in_equilibrium_with": ["the phases into which the crystal would decompose, in its place", "O₂ gas at 1000 K and 1 bar", "solid MgCO₃ from the Materials Project", "solid CaMg(CO₃)₂ from the Materials Project", "solid CO₂ from the Materials Project", "solid Li₂CO₃ from the Materials Project"]}, "unpaired_electrons": {"0": 1, "-1": 0}, "capture_of_a_carrier": {"charge_before": 0, "captures": "electron", "zero_phonon_line_eV": 5.26, "relaxation_energy_eV": 1.34, "mean_phonon_energy_meV": 98, "huang_rhys_factor": 13.6, "classical_barrier_to_nonradiative_capture_eV": 2.88, "emission_peak_if_radiative_eV": 3.92, "emission_width_at_300_K_eV": 0.87}}, "structure": {"cell": {"a": 9.507, "c": 7.773}, "sites": [["Ca", "3a", 0, 0, 0], ["Mg", "9d", 0.5438, 0, 0], ["C", "3b", 0, 0, 0.5], ["C", "9e", 0.4553, 0, 0.5], ["O", "9e", 0.5909, 0, 0.5], ["O", "9e", 0.8649, 0, 0.5], ["O", "18f", 0.0106, 0.2088, 0.1826]], "relaxed_in": "r²SCAN", "starting_structure": "a measured one from the Crystallography Open Database"}, "ground_state": {"method": "r²SCAN", "program": "our DFT code", "energy_above_hull_meV_per_atom": 5, "magnetic_order": "none"}, "notes_on_the_results": {"notes": ["Aligned by the mean electrostatic potential, HSE06's valence-band top lies 0.93 eV below r²SCAN's, and its conduction-band bottom 0.46 eV above r²SCAN's, whose gap is 5.64 eV with the supercell's settings. Unless it is said below, a deep level stays put while those edges move, so its depth changes by that edge's shift.", "At the level (0/−1) the hole is localised on and around one O (one with 1 C, 1 Li and 1 Mg neighbours). Its energy is taken from the orbital that it empties, in the distorted cell with that orbital filled, since r²SCAN would spread it out, and moves with the valence-band top from r²SCAN to HSE06. It isn't known whether the defect can turn positive, since no starting structure put a second hole into the first one's distortion.", "At a charge of −1, it has 6 O at 2.34 to 2.40 Å, where Ca had 6 O at 2.40 Å. At a charge of 0 the defect has the localised hole. 60% of its orbital is on one O, with 36% in all on two more O nearby. The first O's bond to C, of 1.27 Å, lengthens by 0.01 Å, its bond to Mg, of 2.02 Å, lengthens by 0.09 Å, and its bond to Li, of 2.34 Å, lengthens by 0.78 Å. The O moves 0.38 Å relative to those neighbours.", "These energies put the crystal 5 meV per atom above its competing phases of other formulas, which is within the functional's error, so it is taken as level with them, which narrows the chemical potentials' range or fixes them.", "At a charge of 0 the defect can capture an electron from the conduction-band bottom, which frees 5.26 eV. The atoms then move, by 3.1 amu^½ Å in mass-weighted distance, and give 1.34 eV to phonons, so the emission peaks at 3.92 eV. Of that relaxation, 0.49 eV is the correction for the cell's size, mostly for the ions' polarisation beyond it. The motion and its forces are only those within the cell. By the forces that set off that motion, the phonons' mean energy is 98 meV, and so the Huang–Rhys factor is 14. That makes the band 0.85 eV wide at half its height in the cold, and 0.87 eV at 300 K. The two states' parabolas cross 2.9 eV up, which is the classical barrier to capture without light. Any error in HSE06's gap passes into these energies. Stiff modes rule the phonons' mean energy, so the Huang–Rhys factor is a lower bound. The electron is taken from its band's edge, though by this method it first traps itself in this crystal, by 1.60 eV, which would lower the zero-phonon line by as much. In our tests in GaN, this method's emission peaks were 0.15 to 0.9 eV too low.", "By this method a hole also traps itself in the perfect crystal, by 1.09 eV, so no more than the rest of its depth binds it to the defect.", "O₂ is taken as no richer than at 1000 K and 1 bar, and all else is at 0 K. With the Fermi level less than 4.07 eV below the conduction-band bottom its energy is below zero, so it would form until it had pushed the Fermi level back.", "Only the nearest neighbours are listed, so longer bonds may be left out. HSE06 often makes so wide a gap too narrow, by a few tenths of an eV or, in the widest, by over 2 eV, so levels may lie further from one edge or both than is given, and one just inside the true gap may be missed. The edges' error also passes into the formation energies of charged states, and of those with a shallow or localised carrier."]}, "run_times": {"this_property": ["Our DFT code, r²SCAN single point (20 atoms, 54 k-points): 12 s on 4 vCPUs (AMD EPYC).", "Our DFT code, HSE06 single point with band energies (20 atoms, 3×3×3 k-mesh, bands at 4 k-points): 36 s on 16 vCPUs (AMD EPYC).", "Our DFT code, r²SCAN single point with band energies (20 atoms, 100 k-points, bands at 4 k-points): 14 s on 4 vCPUs (AMD EPYC).", "Our DFT code, r²SCAN DFPT Γ-point phonons, permittivity and Born charges with their ground state (20 atoms, 54 k-points, further k-points of its own for the field's response): 31 s on 16 vCPUs (AMD EPYC).", "pydefect, finite-size charge corrections, 15 runs: 2 to 4 s each on 4 vCPUs, summing to 38 s.", "Its runs, timed or not, include those on the perfect crystal, and any on an element, but not those behind its hull of competing phases."]}}